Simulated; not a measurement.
{"material": "amorphous SiO₂/largely crystalline HfO₂ with an oxide layer of 75% Y and 25% Gd", "family": "dipole layers between amorphous silica and largely crystalline hafnia", "design": {"dopant": "Y", "codopant": "Gd", "share": 25}, "added_cations_1e14_per_cm2": {"Gd": 1.81, "Y": 5.44}, "method": "Learned potentials made this structure. NEP89 quenched the two films, and PET-MAD relaxed them, and then, with every mass set to 25 u, melted the middle of the stack at 5000 K, held it at 3200 K for 4.5 ps, cooled it to 1400 K in 9 ps and then to 100 K, and relaxed it. r²SCAN in VASP at 420 eV (PAW, Γ point, dipole correction) then relaxed it for up to 12 steps, towards 0.12 eV/Å. Atoms tagged 0 stayed where the potentials put them, and those tagged 2 moved as one body. A threshold shift is the vacuum step of a blank, which is the same stack with a layer of HfO₂, less this stack's. The learned potential is poor for open 4f shells, so it melted Y in place of Gd, and only the DFT relaxation tells the two apart. There Gd is trivalent, with its 4f electrons held in the core, so their levels are left out of the gap. Our DFT code has no PAW file of Eu, Gd or Yb with 4f in the core, so VASP calculated these cells. The undoped ones are our DFT code's.", "check_against_measurements": "This method missed its check: for six elements, differences between mean shifts were 0.32 V off, where 0.25 was allowed and predicting no change gives 0.44. That supports a large change's direction, and not its size. The other quantities are unchecked. Measured with Gd alone, in other stacks: about −0.35 V from a cap of unknown dose, though +0.11 V without the gate's silicon overlayer (Caraveo-Frescas et al., Applied Physics Letters, 2012). Measured with Y alone, in other stacks: −0.14 V for 0.1 nm of its oxide, and −0.22 V for 0.7 nm (Zheng et al., IEEE Transactions on Electron Devices, 2022).", "limits": "There is no silicon channel, gate metal or fixed charge, and the layer was put at the interface by hand. The potentials have no explicit long-range electrostatics. PET-MAD's energies favour large dipoles more than r²SCAN's do, so it probably exaggerates differences between layers. The slab's free faces can set its gap. The melt's height is fixed by an assumed volume for each oxide, which the added thickness mostly repeats.", "note": "This is one small glass. Its step scatters from glass to glass by 0.6 to 1.2 V, depending on the layer, so only the mean of many is a prediction. A state's shares are of its weight inside VASP's PAW spheres, and another division would give other shares.", "zero_of_the_shifts": "The blank only adds HfO₂ to HfO₂, which should shift nothing, yet its vacuum step lies 0.26 ± 0.05 V from that of the stack with no layer, for an unknown cause. So the zero of these shifts is unsure by about that much, and those from the blank were mostly more negative than the measured ones.", "threshold_shift_of_all_cells_V": {"mean": -0.417, "standard_error": 0.066, "cells": 128, "mean_from_the_stack_with_no_layer": -0.152}, "r2SCAN": {"vacuum_step_hafnia_less_silica_eV": -0.566, "slab_gap_eV": 4.521, "highest_filled_state_shares": {"O": 0.94, "Si": 0.0, "Hf": 0.05, "Y": 0.01, "Gd": 0.0}, "lowest_empty_state_shares": {"O": 0.14, "Si": 0.01, "Hf": 0.78, "Y": 0.06, "Gd": 0.0}, "threshold_shift_V": -0.45, "largest_force_left_eV_per_angstrom": 0.058, "dopants": {"Gd": {"effective_coordination_number": 5.22, "oxygen_bond_angstrom": 2.258, "share_of_its_oxygens_on_Si": 0.64, "share_of_its_oxygens_on_Hf": 0.55}, "Y": {"effective_coordination_number": 6.03, "oxygen_bond_angstrom": 2.3, "share_of_its_oxygens_on_Si": 0.24, "share_of_its_oxygens_on_Hf": 0.79}}, "Si_O_Si_bridges": 42, "oxygens_on_one_Si": 12, "O_O_bonds": 0}, "structure_from_the_learned_potentials": {"cell_angstrom": [10.5, 10.5, 30.0], "elements": "O Si O O O Si Si Si Si O O Si O O O O Si O O O O O O Si O Si O O O O O Si O O O O Si O O Si O O Si O Si Si O O O Si Si Si Si O Si Si O Si O O O Si Si O O O O O O O O O O Hf O O O Hf Hf Hf O O O Hf O O O O Hf Hf Hf Hf O Hf Hf O O O O O Hf Hf O O O Hf Hf Hf O O O O O O O Hf O O O O O O O Hf O O Hf Hf Hf O O Hf O O O O Hf O O O O O O Hf Y O Y O O O O Y O Y O Gd O Y Y O O O Gd O", "tags": "10011101111111000001100011010111011110101011100001010001110100000111000122221112212121111111212211222121222122221112111221121212211122112211221211111111111111111111", "positions_angstrom": [[7.016, 9.627, 12.126], [4.524, 10.298, 6.143], [1.972, 4.996, 6.689], [3.183, 10.109, 10.333], [3.151, 6.284, 15.038], [4.444, 0.188, 14.436], [3.104, 3.962, 7.26], [9.373, 7.639, 14.959], [6.8, 10.469, 10.743], [0.368, 7.883, 11.041], [6.335, 3.611, 13.062], [0.305, 8.688, 12.448], [5.384, 1.516, 14.627], [10.027, 4.202, 11.179], [4.598, 0.019, 7.781], [3.506, 0.895, 5.48], [0.924, 6.164, 7.155], [7.426, 4.479, 6.537], [9.435, 8.549, 8.853], [3.652, 3.829, 14.196], [6.427, 5.409, 14.961], [1.912, 10.171, 7.085], [0.801, 6.593, 8.724], [9.848, 1.529, 6.488], [0.007, 7.627, 13.714], [6.6, 5.245, 13.372], [3.828, 8.836, 5.919], [7.931, 0.356, 14.389], [4.62, 3.964, 6.592], [1.174, 4.779, 14.404], [4.628, 6.0, 10.362], [10.144, 7.328, 9.679], [3.237, 8.404, 8.438], [6.466, 1.502, 11.239], [5.339, 6.231, 12.891], [2.068, 3.373, 16.472], [3.195, 9.522, 11.861], [7.57, 10.186, 7.737], [7.405, 4.059, 10.913], [2.565, 8.672, 6.964], [9.594, 9.739, 12.59], [9.697, 3.078, 6.894], [6.272, 3.083, 11.478], [3.788, 8.013, 11.797], [4.106, 6.447, 11.822], [2.15, 1.126, 6.363], [9.974, 0.565, 7.801], [9.91, 5.659, 6.771], [6.497, 2.114, 7.124], [4.706, 4.557, 9.615], [7.138, 0.727, 6.553], [8.125, 9.707, 13.296], [8.919, 4.444, 7.242], [8.658, 4.427, 8.861], [4.135, 9.626, 9.066], [8.774, 4.762, 10.386], [5.624, 9.69, 9.894], [2.717, 5.104, 14.011], [6.092, 4.233, 8.739], [4.137, 10.364, 12.858], [2.488, 2.455, 7.259], [8.942, 10.105, 8.619], [6.124, 3.7, 7.195], [1.508, 7.546, 6.481], [8.492, 1.073, 5.708], [7.983, 5.795, 12.867], [8.288, 0.085, 10.044], [8.95, 6.408, 10.276], [3.309, 4.565, 8.725], [6.03, 0.002, 5.607], [0.724, 1.404, 5.631], [4.824, 3.471, 10.828], [3.652, 2.725, 22.702], [5.402, 3.841, 22.983], [0.156, 5.252, 22.501], [5.396, 5.212, 24.452], [7.012, 3.651, 18.862], [7.126, 10.297, 20.344], [7.166, 5.089, 20.325], [7.155, 1.258, 24.093], [7.153, 0.002, 22.511], [8.937, 4.244, 20.862], [1.901, 10.462, 24.465], [8.693, 2.412, 18.142], [7.15, 7.976, 22.694], [6.713, 9.411, 18.581], [3.606, 9.223, 18.742], [1.96, 9.252, 20.902], [5.263, 7.968, 18.622], [5.107, 2.74, 18.713], [1.668, 8.338, 19.097], [3.888, 2.558, 15.726], [3.641, 5.252, 22.501], [10.462, 3.789, 15.921], [8.906, 3.84, 22.986], [8.899, 5.215, 24.453], [1.945, 4.328, 20.826], [8.454, 3.868, 16.675], [8.908, 10.463, 24.463], [5.403, 10.463, 24.466], [5.4, 9.093, 22.993], [3.763, 5.286, 20.41], [3.649, 0.001, 22.509], [0.667, 10.037, 18.571], [0.155, 2.725, 22.704], [3.646, 6.503, 24.087], [1.903, 3.843, 22.99], [0.194, 4.717, 20.003], [0.154, 0.003, 22.505], [0.149, 7.977, 22.697], [5.406, 2.405, 24.512], [1.895, 7.656, 24.516], [8.203, 6.042, 18.748], [5.643, 6.419, 19.874], [3.877, 1.615, 17.626], [3.654, 1.256, 24.093], [5.374, 1.187, 20.016], [5.374, 9.161, 20.853], [5.407, 4.014, 20.836], [1.905, 2.405, 24.52], [5.4, 7.653, 24.515], [9.396, 8.491, 16.356], [8.394, 1.238, 19.754], [7.148, 6.506, 24.082], [0.178, 6.846, 19.601], [7.145, 5.251, 22.497], [9.863, 6.81, 17.701], [8.901, 9.093, 22.989], [0.155, 1.254, 24.093], [8.847, 9.408, 20.884], [5.497, 3.426, 16.694], [3.695, 0.018, 20.385], [7.157, 2.726, 22.699], [8.896, 7.655, 24.514], [2.268, 1.298, 19.985], [2.956, 6.722, 19.365], [1.898, 9.093, 22.99], [3.648, 7.976, 22.702], [8.035, 8.314, 14.228], [0.274, 4.969, 17.777], [1.899, 5.213, 24.463], [8.904, 2.406, 24.52], [0.03, 2.758, 19.265], [0.148, 6.507, 24.086], [2.609, 5.633, 17.22], [7.503, 1.279, 17.01], [10.491, 0.539, 20.4], [1.717, 9.455, 12.538], [10.231, 2.005, 16.77], [9.356, 3.386, 14.284], [5.237, 9.448, 15.14], [1.662, 1.52, 17.876], [9.453, 6.134, 15.586], [7.418, 2.438, 15.058], [6.621, 7.617, 16.841], [9.978, 5.083, 13.064], [3.728, 4.183, 18.752], [5.105, 7.27, 15.187], [6.793, 5.28, 17.093], [3.099, 0.727, 15.172], [1.271, 7.422, 17.29], [2.823, 5.658, 12.448], [7.377, 9.663, 16.402], [4.547, 6.59, 17.242]]}, "structure_after_r2SCAN": {"cell_angstrom": [10.5, 10.5, 30.0], "elements": "O Si O O O Si Si Si Si O O Si O O O O Si O O O O O O Si O Si O O O O O Si O O O O Si O O Si O O Si O Si Si O O O Si Si Si Si O Si Si O Si O O O Si Si O O O O O O O O O O Hf O O O Hf Hf Hf O O O Hf O O O O Hf Hf Hf Hf O Hf Hf O O O O O Hf Hf O O O Hf Hf Hf O O O O O O O Hf O O O O O O O Hf O O Hf Hf Hf O O Hf O O O O Hf O O O O O O Hf Y O Y O O O O Y O Y O Gd O Y Y O O O Gd O", "tags": "10011101111111000001100011010111011110101011100001010001110100000111000122221112212121111111212211222121222122221112111221121212211122112211221211111111111111111111", "positions_angstrom": [[7.108, 9.609, 12.14], [4.524, 10.298, 6.143], [1.972, 4.996, 6.689], [3.215, 10.113, 10.347], [3.387, 6.217, 15.088], [4.627, 0.177, 14.442], [3.104, 3.962, 7.26], [9.563, 7.616, 14.969], [6.822, 10.452, 10.763], [0.443, 7.869, 11.018], [6.449, 3.601, 13.07], [0.424, 8.667, 12.43], [5.596, 1.488, 14.615], [10.086, 4.177, 11.119], [4.598, 0.019, 7.781], [3.506, 0.895, 5.48], [0.924, 6.164, 7.155], [7.426, 4.479, 6.537], [9.435, 8.549, 8.853], [3.867, 3.785, 14.187], [6.626, 5.417, 14.954], [1.912, 10.171, 7.085], [0.801, 6.593, 8.724], [9.848, 1.529, 6.488], [0.167, 7.607, 13.7], [6.75, 5.229, 13.361], [3.828, 8.836, 5.919], [8.118, 0.355, 14.365], [4.62, 3.964, 6.592], [1.39, 4.73, 14.432], [4.679, 6.002, 10.352], [10.16, 7.334, 9.681], [3.237, 8.404, 8.438], [6.475, 1.484, 11.252], [5.509, 6.23, 12.864], [2.347, 3.35, 16.496], [3.306, 9.528, 11.88], [7.57, 10.186, 7.737], [7.433, 4.037, 10.894], [2.565, 8.672, 6.964], [9.704, 9.706, 12.544], [9.697, 3.078, 6.894], [6.309, 3.068, 11.494], [3.916, 8.027, 11.804], [4.244, 6.464, 11.839], [2.15, 1.126, 6.363], [9.974, 0.565, 7.801], [9.91, 5.659, 6.771], [6.497, 2.114, 7.124], [4.714, 4.551, 9.625], [7.138, 0.727, 6.553], [8.254, 9.687, 13.283], [8.919, 4.444, 7.242], [8.658, 4.427, 8.861], [4.135, 9.626, 9.066], [8.802, 4.758, 10.391], [5.64, 9.687, 9.899], [2.93, 5.065, 14.043], [6.092, 4.233, 8.739], [4.251, 10.375, 12.869], [2.488, 2.455, 7.259], [8.942, 10.105, 8.619], [6.124, 3.7, 7.195], [1.508, 7.546, 6.481], [8.492, 1.073, 5.708], [8.15, 5.726, 12.834], [8.297, 0.097, 10.037], [8.976, 6.406, 10.273], [3.309, 4.565, 8.725], [6.03, 0.002, 5.607], [0.724, 1.404, 5.631], [4.855, 3.476, 10.849], [3.987, 2.686, 22.686], [5.737, 3.803, 22.967], [0.49, 5.213, 22.485], [5.731, 5.174, 24.436], [7.316, 3.626, 18.857], [7.453, 10.254, 20.347], [7.483, 5.051, 20.322], [7.49, 1.22, 24.076], [7.488, -0.037, 22.494], [9.254, 4.226, 20.852], [2.236, 10.424, 24.448], [8.981, 2.397, 18.16], [7.485, 7.937, 22.677], [7.019, 9.359, 18.602], [3.922, 9.167, 18.757], [2.295, 9.205, 20.899], [5.564, 7.924, 18.659], [5.436, 2.68, 18.689], [1.989, 8.29, 19.114], [4.149, 2.55, 15.737], [3.976, 5.214, 22.485], [10.717, 3.742, 15.934], [9.241, 3.802, 22.97], [9.234, 5.176, 24.437], [2.268, 4.285, 20.817], [8.742, 3.841, 16.69], [9.243, 10.424, 24.446], [5.738, 10.424, 24.45], [5.735, 9.054, 22.977], [4.091, 5.222, 20.408], [3.984, -0.038, 22.493], [0.988, 9.98, 18.589], [0.49, 2.687, 22.688], [3.981, 6.465, 24.07], [2.238, 3.804, 22.973], [0.514, 4.675, 20.012], [0.489, -0.036, 22.489], [0.484, 7.938, 22.68], [5.741, 2.367, 24.496], [2.23, 7.617, 24.5], [8.506, 6.02, 18.744], [5.952, 6.362, 19.874], [4.178, 1.601, 17.614], [3.989, 1.217, 24.076], [5.685, 1.134, 19.989], [5.695, 9.124, 20.85], [5.74, 3.975, 20.843], [2.24, 2.366, 24.504], [5.735, 7.614, 24.498], [9.646, 8.47, 16.361], [8.698, 1.194, 19.744], [7.482, 6.467, 24.066], [0.491, 6.792, 19.597], [7.48, 5.213, 22.481], [10.164, 6.783, 17.712], [9.236, 9.055, 22.973], [0.49, 1.216, 24.077], [9.165, 9.369, 20.875], [5.802, 3.388, 16.663], [4.016, -0.031, 20.39], [7.492, 2.688, 22.683], [9.231, 7.617, 24.497], [2.598, 1.242, 19.969], [3.25, 6.665, 19.403], [2.233, 9.055, 22.974], [3.983, 7.938, 22.686], [8.219, 8.301, 14.244], [0.544, 4.943, 17.756], [2.234, 5.175, 24.447], [9.239, 2.367, 24.503], [0.336, 2.73, 19.273], [0.484, 6.469, 24.07], [2.884, 5.576, 17.27], [7.752, 1.292, 17.044], [10.813, 0.517, 20.402], [1.83, 9.43, 12.552], [10.51, 1.971, 16.795], [9.578, 3.357, 14.307], [5.428, 9.428, 15.123], [1.961, 1.455, 17.859], [9.644, 6.115, 15.596], [7.632, 2.434, 15.083], [6.864, 7.582, 16.852], [10.182, 5.039, 13.042], [4.08, 4.137, 18.747], [5.31, 7.255, 15.237], [7.084, 5.27, 17.085], [3.311, 0.737, 15.217], [1.56, 7.392, 17.308], [2.98, 5.66, 12.491], [7.608, 9.65, 16.409], [4.811, 6.563, 17.284]]}, "run_times": ["melt and quench of 2 cells with the learned potential PET-MAD, 64 runs (164 atoms): 2,762 to 4,802 s each on 4 vCPUs (AMD EPYC, Intel Xeon).", "r²SCAN relaxation in VASP, 128 runs (164 atoms): 996 to 7,577 s each on 16 vCPUs (AMD EPYC, Intel Xeon).", "HSE06 single point in VASP, 4 runs (164 atoms): 1,537 to 2,194 s each on 16 vCPUs (AMD EPYC, Intel Xeon)."]}